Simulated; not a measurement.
{"formula": "GdOBr", "space_group": "P4/nmm", "property": "phonon spectrum", "method": {"name": "harmonic phonons by finite displacements in r²SCAN+rVV10", "program": "The DFT code for the forces and phonopy 4.13 for the interpolation, with our own scripts for the force constants and sums", "known_error": "In our tests of r²SCAN on magnetic insulators, mostly with a U, the highest optical frequency at Γ, without any longitudinal shift, was typically 1% from the measured one and at worst 35% (17 crystals), and the entropy, which lacks the spins' part, up to 22% too low (4)."}, "notes": ["The force constants are from frozen waves at 12 distinct wavevectors, on a superlattice that is at least 15 Å across.", "The LO–TO splitting is from Born charges and ε∞ found by perturbation theory with PBEsol, on the crystal as relaxed in PBEsol, so the longitudinal modes and the highest frequency are less sure than the rest.", "The optical frequencies at Γ are without the shift of the longitudinal modes.", "The sums over the modes are given whether or not the crystal survives to each temperature, and leave out anharmonicity, thermal expansion and the spins' part.", "An instability between the calculated wavevectors could be missed, as could a weak one to a uniform strain.", "The Debye temperature is that of a Debye spectrum with the same mean frequency, and can lie far from the usual one, which rests on the sound waves.", "The dispersion's lines are in the reciprocal axes of the conventional cell, and run from Γ up to the wave that doubles the primitive cell. A point with * is interpolated, which is least sure for the lowest branches, and can make a real mode imaginary. At ζ = 0 the longitudinal modes have their shift for that direction.", "The remaining notes are on the crystal's structure and ground state.", "The gap in r²SCAN+rVV10 is typically 20 to 30% too narrow, by our tests.", "r²SCAN+rVV10 can choose the wrong magnetic order, or give one to a crystal that really has none."], "values": {"has_imaginary_modes": false, "highest_frequency_cm-1": 597, "optical_frequencies_at_gamma_cm-1": [82, 82, 88, 88, 119, 120, 120, 125, 193, 356, 356, 371, 513, 516, 516], "highest_longitudinal_frequency_at_gamma_cm-1": 565, "frequencies_at_zone_boundary_cm-1": {"Z": [27, 27, 27, 68, 68, 96, 96, 109, 119, 119, 152, 193, 356, 356, 371, 516, 516, 574], "X": [76, 76, 88, 88, 102, 102, 110, 110, 122, 122, 192, 192, 392, 392, 446, 446, 522, 522], "R": [77, 77, 83, 83, 102, 102, 103, 103, 127, 127, 194, 194, 391, 391, 446, 446, 522, 522], "M": [96, 96, 110, 110, 118, 118, 118, 118, 129, 129, 201, 201, 329, 329, 350, 350, 597, 597], "A": [102, 102, 111, 111, 114, 114, 120, 120, 127, 127, 200, 200, 329, 329, 350, 350, 595, 595]}, "dispersion_cm-1": {"(ζ, 0, 0)": {"ζ = 0": [0, 0, 0, 82, 87, 87, 108, 119, 120, 120, 125, 193, 356, 371, 488, 513, 516, 516], "ζ = 1/8*": [21, 29, 48, 83, 87, 92, 104, 115, 119, 132, 135, 188, 364, 370, 486, 494, 511, 531], "ζ = 1/4": [46, 53, 85, 86, 87, 98, 99, 115, 116, 142, 161, 180, 370, 385, 451, 497, 506, 536], "ζ = 3/8*": [68, 71, 82, 93, 94, 103, 107, 110, 119, 134, 183, 185, 376, 414, 418, 475, 514, 531], "ζ = 1/2": [76, 76, 88, 88, 102, 102, 110, 110, 122, 122, 192, 192, 392, 392, 446, 446, 522, 522]}, "(ζ, ζ, 0)": {"ζ = 0": [0, 0, 0, 82, 87, 87, 108, 119, 120, 120, 125, 193, 356, 371, 488, 513, 516, 516], "ζ = 1/8*": [30, 41, 63, 84, 90, 94, 104, 113, 133, 134, 138, 185, 352, 369, 474, 496, 511, 541], "ζ = 1/4": [62, 79, 90, 95, 96, 103, 106, 112, 140, 142, 164, 186, 338, 366, 421, 441, 552, 565], "ζ = 3/8*": [86, 94, 105, 107, 109, 113, 115, 115, 131, 134, 190, 197, 330, 357, 368, 371, 584, 587], "ζ = 1/2": [96, 96, 110, 110, 118, 118, 118, 118, 129, 129, 201, 201, 329, 329, 350, 350, 597, 597]}, "(0, 0, ζ)": {"ζ = 0": [0, 0, 0, 82, 82, 87, 87, 120, 120, 125, 138, 193, 356, 356, 371, 516, 516, 565], "ζ = 1/8*": [9, 9, 10, 79, 79, 90, 90, 120, 120, 121, 142, 193, 356, 356, 371, 516, 516, 566], "ζ = 1/4*": [18, 18, 19, 74, 74, 93, 93, 115, 120, 120, 147, 193, 356, 356, 371, 516, 516, 569], "ζ = 3/8*": [24, 24, 25, 70, 70, 95, 95, 111, 120, 120, 151, 193, 356, 356, 371, 516, 516, 572], "ζ = 1/2": [27, 27, 27, 68, 68, 96, 96, 109, 119, 119, 152, 193, 356, 356, 371, 516, 516, 574]}}, "density_of_states": {"bin_width_cm-1": 40, "percent_of_modes": [2, 8, 35, 12, 10, 0, 0, 0, 4, 10, 4, 3, 3, 5, 4]}, "mean_frequency_cm-1": 225, "mean_frequency_by_element_cm-1": {"Gd": 135, "O": 437, "Br": 102}, "debye_temperature_of_the_mean_frequency_K": 431, "widest_gap_cm-1": 128, "branch_groups": [{"branches": 12, "range_cm-1": [0, 201], "kinetic_energy_percent": {"Br": 50, "Gd": 49}}, {"branches": 6, "range_cm-1": [329, 597], "kinetic_energy_percent": {"O": 97}}], "zero_point_energy_meV_per_atom": 41.8, "vibrational_free_energy_meV_per_atom": {"50 K": 41, "100 K": 37, "200 K": 19, "298 K": -9, "600 K": -136, "1000 K": -361}, "vibrational_entropy_J_per_K_mol_atoms": {"50 K": 4.0, "100 K": 11.6, "200 K": 23.2, "298 K": 31.5, "600 K": 47.7, "1000 K": 60.1}, "isochoric_heat_capacity_J_per_K_mol_atoms": {"50 K": 7.8, "100 K": 13.9, "200 K": 19.5, "298 K": 21.9, "600 K": 24.1, "1000 K": 24.6}, "isochoric_specific_heat_at_298_K_J_per_g_K": 0.259, "mean_on_site_force_constant_N_per_m": {"Gd": 212, "O": 190, "Br": 53}, "rms_displacement_along_one_axis_at_298_K_Å": {"Gd": 0.082, "O": 0.087, "Br": 0.11}, "rms_displacement_along_one_axis_at_0_K_Å": {"Gd": 0.032, "O": 0.053, "Br": 0.047}, "rms_displacement_by_axis_at_298_K_Å": {"Gd": {"c": 0.101, "perpendicular to c": 0.071}, "O": {"c": 0.11, "perpendicular to c": 0.073}, "Br": {"c": 0.108, "perpendicular to c": 0.112}}}, "structure": {"origin_choice": 2, "cell": {"a": 3.883, "c": 8.094}, "sites": [["Gd", "2c", 0.25, 0.25, 0.1434], ["O", "2a", 0.75, 0.25, 0], ["Br", "2c", 0.25, 0.25, 0.6596]], "relaxed_in": "r²SCAN+rVV10", "starting_structure": "a calculated one from the Materials Project"}, "ground_state": {"method": "r²SCAN+rVV10", "program": "dft", "energy_above_hull_meV_per_atom": 0, "magnetic_order": "antiferromagnetic"}, "notes_on_the_results": {"notes": ["The zone's boundary is listed only where a wave doubles the cell. The softest mode there has 70% of its kinetic energy on Gd and 23% on Br, and moves the atoms mostly along c.", "The forces are those of its calculated antiferromagnetic order at 0 K."]}, "run_times": {"this_property": ["r²SCAN+rVV10 single point, 7 runs (6 atoms, 128 k-points, spin-polarised): 19 to 35 s each on 4 vCPUs (AMD EPYC), summing to 3.7 min.", "r²SCAN+rVV10 single point, 31 runs (spin-polarised): from 16 s (12 atoms, 64 k-points) to 45 s (24 atoms, 32 k-points) on 16 vCPUs (AMD EPYC), summing to 16 min.", "PBEsol single point (6 atoms, 72 k-points, spin-polarised): 8 s on 4 vCPUs (AMD EPYC).", "PBEsol relaxation, 2 runs (6 atoms, spin-polarised): 12 s (72 k-points, 9 steps) and 18 s (294 k-points, 2 steps) on 4 vCPUs (AMD EPYC).", "PBEsol single point with band energies, 2 runs (6 atoms, 294 k-points, spin-polarised): 12 s (bands at 3 k-points) and 22 s (bands at 69 k-points) on 4 vCPUs (AMD EPYC).", "PBEsol DFPT permittivity and Born charges with their ground state (6 atoms, 128 k-points, 128-point k-mesh for the field's response in a reduced basis, 480-point k-mesh for the sum of the electric susceptibility, spin-polarised): 2.2 min on 4 vCPUs (AMD EPYC).", "phonopy, phonon spectrum and thermal properties from given force constants (6 atoms): 2 s on 4 vCPUs (AMD EPYC).", "phonopy, phonon density of states from given force constants (6 atoms): 2 s on 4 vCPUs (AMD EPYC).", "phonopy, phonon dispersion from given force constants (6 atoms): 2 s on 4 vCPUs (AMD EPYC).", "Together these used 4.8 vCPU-hours."]}}